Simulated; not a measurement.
{"formula": "PrCo8P5", "space_group": "Pmmn", "property": "electric field gradients and quadrupole couplings", "method": {"name": "r²SCAN", "program": "our DFT code", "known_error": "In our tests on 74 crystals, none a known magnet or with a U, 83 quadrupole couplings lay typically 10% from the measured ones, but small ones can be far off, and in four salts with nearly degenerate d orbitals Fe's Mössbauer splittings were mostly 1.6 to 3 times too large."}, "notes": ["The gradients are for atoms at rest. Vzz is the tensor's principal value of largest size. A coupling is the size of eQVzz/h, for the isotope's tabulated quadrupole moment Q (Stone, IAEA, INDC(NDS)-0833, 2021). A site's number counts its element's sites in the structure's order.", "The gradients are those of the magnetic state, whose order, uneven filling of the orbitals or slight distortion can give a site a gradient or an asymmetry that the structure's symmetry forbids. Where it makes a site's atoms differ, the largest is given. An NQR line leaves out the hyperfine field of that order, which would split it.", "In our tests on five metals of lanthanides with 4f in the core, each relaxed in both codes, our DFT code's and VASP's gradients at atoms other than the lanthanide and Pt differed by up to a quarter, and small ones and their asymmetries by more.", "Any hyperfine field from the 4f moments of Pr is left out.", "The remaining notes are on the crystal's structure and ground state.", "Pr is calculated as trivalent, with its 4f electrons held in the core, so their moment and levels are left out. Its PAW file is pslibrary's, regenerated with an added f projector that was set by agreement with VASP.", "r²SCAN puts the magnetic metals Cr, Fe and Co too low in energy beside many of their compounds, so one that has been made can seem unstable, most of all where that element is among its competing phases.", "r²SCAN can give a metal moments that are too large, or that the real one lacks, and can choose the wrong order."], "caution": "Some of these results are doubtful; see the notes after them.", "structure": {"origin_choice": 2, "cell": {"a": 3.573, "b": 10.36, "c": 9.199}, "sites": [["Pr", "2a", 0.25, 0.25, 0.1767], ["Co", "2a", 0.25, 0.25, 0.845], ["Co", "2b", 0.25, 0.75, 0.5442], ["Co", "4e", 0.25, 0.0056, 0.8899], ["Co", "4e", 0.25, 0.0819, 0.4807], ["Co", "4e", 0.25, 0.6044, 0.3021], ["P", "2a", 0.25, 0.25, 0.6112], ["P", "4e", 0.25, 0.5596, 0.6609], ["P", "4e", 0.25, 0.631, 0.0665]], "relaxed_in": "r²SCAN", "starting_structure": "a calculated one from the Materials Project"}, "values": {"sites": {"Pr": {"Vzz_1e21_V_per_m2": null}, "Co1": {"Vzz_1e21_V_per_m2": -1.79, "asymmetry": 0.26, "Vzz_axis": "along c (towards a neighbouring P)", "isotope": "59Co", "quadrupole_coupling_size_MHz": 18.1, "highest_NQR_line_MHz": 3.86}, "Co2": {"Vzz_1e21_V_per_m2": 0.42, "asymmetry": 0.42, "Vzz_axis": "along b", "isotope": "59Co", "quadrupole_coupling_size_MHz": 4.31, "highest_NQR_line_MHz": 0.906}, "Co3": {"Vzz_1e21_V_per_m2": 1.29, "asymmetry": 0.2, "Vzz_axis": "at 33° to its shortest bond (to P)", "isotope": "59Co", "quadrupole_coupling_size_MHz": 13.1, "highest_NQR_line_MHz": 2.8}, "Co4": {"Vzz_1e21_V_per_m2": -1.87, "asymmetry": 0.28, "Vzz_axis": "at 14° to its shortest bond (to P)", "isotope": "59Co", "quadrupole_coupling_size_MHz": 19.0, "highest_NQR_line_MHz": 4.04}, "Co5": {"Vzz_1e21_V_per_m2": -2.41, "asymmetry": 0.63, "Vzz_axis": "at 15° to its shortest bond (to P)", "isotope": "59Co", "quadrupole_coupling_size_MHz": 24.5, "highest_NQR_line_MHz": 5.02}, "P1": {"Vzz_1e21_V_per_m2": 3.53, "asymmetry": 0.43}, "P2": {"Vzz_1e21_V_per_m2": -1.94, "asymmetry": 0.3}, "P3": {"Vzz_1e21_V_per_m2": 5.26, "asymmetry": 0.28}}}, "ground_state": {"method": "r²SCAN", "program": "our DFT code", "energy_above_hull_meV_per_atom": 15, "magnetic_order_without_4f_moments": "antiferromagnetic", "kind_of_order_is_decided_in_this_method": false}, "notes_on_the_results": {"notes": ["In 10²¹ V/m², Vzz comes out as −8.45 (asymmetry 0.08) at Pr. That isn't given as a value, since the 4f electrons are frozen as a round shell, which leaves out their own gradient.", "By Löwdin's projections, Co1's d orbitals hold 8.02 electrons, and dxy + dx²−y² − (dxz + dyz)/2 − dz² is −0.04, with z along the axis of Vzz; Co4's d orbitals hold 8.03 electrons, and dxy + dx²−y² − (dxz + dyz)/2 − dz² is −0.03, with z along the axis of Vzz; Co5's d orbitals hold 7.92 electrons, and dxy + dx²−y² − (dxz + dyz)/2 − dz² is +0.01, with z along the axis of Vzz. These counts move charge from anions to cations, so they compare only between sites with like neighbours, and to about 0.03 electron. A positive imbalance makes Vzz more positive, but uneven p orbitals, which aren't counted, often outweigh it.", "At P1, P2 and P3, a coarser mesh of k-points may change the gradient by up to a quarter, or by 0.04 × 10²¹ V/m² where it is small.", "The remaining notes are on the crystal's structure and ground state.", "The magnetic order is undecided, since the lowest states are too close to rank with confidence."]}, "run_times": {"this_property": ["Our DFT code, r²SCAN single point with electric field gradients, 2 runs (56 atoms, spin-polarised): 7.2 min (96 k-points) and 16 min (192 k-points) on 16 vCPUs (AMD EPYC).", "Our DFT code, r²SCAN single point (56 atoms, 132 k-points, spin-polarised): 9.9 min on 16 vCPUs (AMD EPYC).", "Together these used 8.7 vCPU-hours."]}}